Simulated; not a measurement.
{"formula": "RuRhZnSn", "space_group": "F-43m", "property": "surface energy and work function", "of": {"face": "(1 0 0)", "termination": "half a plane of RuRh, with ZnSn at 1.55 Å beneath it as cut"}, "method": {"name": "r²SCAN on a slab", "program": "dft", "known_error": "In our r²SCAN tests, work functions were 0.2 eV too low on average and up to 0.7 (37 faces of 16 crystals), and five elements' mean surface energies within 21% of measurement; compounds' are untested."}, "notes": ["The surface stress is rough: in our test on one face of a metal, it went from 0.8 to 1.9 N/m with the mesh and the thickness.", "The cut leaves half of one plane on each side, and a face that ends in a whole plane can have very different values.", "The cut breaks 20.8 Ru–Rh (3.10 Å), 10.4 Rh–Sn (2.68 Å), 10.4 Rh–Zn (2.68 Å), 10.4 Ru–Sn (2.68 Å), 10.4 Ru–Zn (2.68 Å) and 10.4 Zn–Sn (3.10 Å) bonds per nm², for the two new faces together.", "The slab is bare and stoichiometric. A learned potential (PET-OMat) chose its cut and starting positions, from which r²SCAN relaxed it. A reconstruction may have been missed, and no other thickness was tried.", "The values leave out spin–orbit coupling."], "structure": {"cell": {"a": 6.195}, "sites": [["Ru", "4a", 0, 0, 0], ["Rh", "4b", 0.5, 0.5, 0.5], ["Zn", "4c", 0.25, 0.25, 0.25], ["Sn", "4d", 0.75, 0.75, 0.75]], "relaxed_in": "r²SCAN", "starting_structure": "a calculated one from the Alexandria database", "slab": {"atoms": 40, "thickness_A": 15.5, "surface_cell": {"a": 6.2, "b": 6.2, "gamma": 90.0}}}, "values": {"surface_energy_J_per_m2": 2.25, "work_function_eV": 4.01, "tensile_surface_stress_averaged_over_directions_N_per_m": 1.4, "outer_atoms_move_out_from_slab_middle_A": {"Ru": -0.24, "Rh": -0.27}}, "ground_state": {"method": "r²SCAN", "program": "dft", "energy_above_hull_meV_per_atom": 2, "magnetic_order": "none"}, "notes_on_the_results": {"notes": ["Another cut of this face gives 2.35 J/m², as the mean of its two sides.", "Another cut of this face gives 2.21 J/m²."]}, "run_times": {"this_property": ["The learned potential PET-OMat, first guess at the structure, which DFT may not use (4 atoms): 8 s on 4 vCPUs (AMD EPYC).", "The learned potential PET-OMat, screening and relaxations of candidate slabs, 3 runs (at most 112 atoms): from 17 s (1 face) to 58 s (8 faces) on 16 vCPUs (AMD EPYC), summing to 95 s.", "r²SCAN relaxation in a fixed cell, 6 runs (cell with vacuum): from 9 s (16 atoms, 81 k-points, 5 steps) to 2.0 min (40 atoms, 36 k-points, 6 steps) on 16 vCPUs, summing to 5.8 min.", "r²SCAN single point, 6 runs: from 24 s (20 atoms, 169 k-points, cell with vacuum) to 74 s (28 atoms, 117 k-points, cell with vacuum) on 16 vCPUs, summing to 4.5 min.", "r²SCAN single point, 5 runs: from 53 s (4 atoms, 3,549 k-points) to 2.1 min (8 atoms, 1,701 k-points) on 4 vCPUs (Intel Xeon), summing to 7.1 min.", "Together these used 3.6 vCPU-hours.", "These runs were for 6 cuts of its faces together."]}}